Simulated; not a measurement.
{"formula": "Rb2Te3", "space_group": "Immm", "property": "electric field gradients and quadrupole couplings", "method": {"name": "r²SCAN+rVV10", "program": "dft", "known_error": "In our tests on 74 crystals, 83 quadrupole couplings of various elements lay typically 10% from the measured ones, and within 25% four times in five, though small ones can be far off."}, "notes": ["The gradients are for atoms at rest. Vzz is the tensor's principal value of largest size. A coupling is the size of eQVzz/h, for the isotope's tabulated quadrupole moment Q (Stone, IAEA, INDC(NDS)-0833, 2021). A site's number counts its element's sites in the structure's order.", "Spin–orbit coupling is left out, which can move the gradients at and beside Te. In our tests it moved some heavy elements' by next to nothing, and Bi's in Bi₂Se₃ by over half.", "The remaining notes are on the crystal's structure and ground state.", "Without spin–orbit coupling, a narrow gap in r²SCAN+rVV10 of a compound of Sb, Te, Hg or Tl can be too wide as well as too narrow."], "caution": "Some of these results are doubtful; see the notes after them.", "values": {"sites": {"Rb": {"Vzz_1e21_V_per_m2": 1.14, "asymmetry": 0.82, "Vzz_axis": "along a", "isotope": "87Rb", "quadrupole_coupling_size_MHz": 3.7, "highest_NQR_line_MHz": 2.04}, "Te1": {"Vzz_1e21_V_per_m2": -100, "asymmetry": 0.03}, "Te2": {"Vzz_1e21_V_per_m2": -42.6, "asymmetry": 0.1}}}, "structure": {"cell": {"a": 4.364, "b": 8.534, "c": 10.484}, "sites": [["Rb", "4i", 0, 0, 0.2905], ["Te", "2b", 0, 0.5, 0.5], ["Te", "4g", 0, 0.2523, 0]], "relaxed_in": "r²SCAN+rVV10", "starting_structure": "a calculated one from the Alexandria database"}, "ground_state": {"method": "r²SCAN+rVV10", "program": "dft", "energy_above_hull_meV_per_atom": 0, "magnetic_order": "none"}, "notes_on_the_results": {"notes": ["Where the asymmetry is near 1, Vzz's sign and axis say little."]}, "run_times": {"this_property": ["r²SCAN+rVV10 single point with electric field gradients (5 atoms, 288 k-points): 20 s on 4 vCPUs (Intel Xeon)."]}}